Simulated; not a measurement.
{"formula": "KAu(NO3)4", "space_group": "P2_1/c", "property": "refractive index and optical absorption", "method": {"name": "r²SCAN by independent particles, moved to HSE06's gap, without excitons, local fields, phonons or spin–orbit coupling", "program": "dft", "known_error": "In our tests on 54 crystals with direct gaps over 1.2 eV, it missed the refractive index measured below the gap by 3% on average, while Abbe numbers were about a quarter too high, and absorption near the edge was often only half the measured."}, "notes": ["Local fields, which are strong in a molecule or a molecular ion, would lower the index most along its bonds, and can halve the birefringence. If p, d or f levels of Au form a band edge, spin–orbit coupling mixes them, which can brighten a weak or forbidden transition, though not one that parity forbids, and can shrink the spread between polarisations.", "If this gap lies between the filled and the empty d levels of Au, excitations within that shell can absorb light far below it.", "The onsets share the error of HSE06's gap. In our one test on a compound with trivalent Cu, Ag or Au, the mixed-valent AgO, HSE06's gap was a few tenths of an eV narrower than the measured one, though it often overstates other metals' gaps between d levels.", "Coordinates of k are in the reciprocal axes of the conventional cell.", "The remaining notes are on the crystal's structure and ground state.", "In our tests on compounds of Rh, Ir, Pd, Pt or Au with oxygen or a halogen, the gap in r²SCAN was typically 30 to 50% narrower than HSE06's, which may itself be too wide."], "values": {"refractive_index_at_long_wavelengths": 1.73, "electronic_permittivity": 2.99, "refractive_index_at_589_nm": 1.79, "refractive_index_at_589_nm_by_polarisation": {"along b": 1.69, "at 57° from c": 1.82, "at 27° from a": 1.85}, "birefringence_at_long_wavelengths": 0.131, "birefringence_at_589_nm": 0.158, "abbe_number": 17, "onset_of_direct_absorption_at_1_per_μm_eV": 3.9, "onset_above_band_gap_eV": 0.02, "onset_of_direct_absorption_at_10_per_μm_eV": 4.03, "direct_absorption_at_589_nm_per_μm": 0, "efficiency_of_an_ideal_solar_cell_0.5_μm_thick_by_direct_absorption_percent": 0.1}, "structure": {"cell": {"a": 8.496, "b": 7.068, "c": 10.087, "beta": 120.51}, "sites": [["K", "2a", 0, 0, 0], ["Au", "2d", 0.5, 0, 0.5], ["N", "4e", 0.198, 0.246, 0.336], ["N", "4e", 0.3329, 0.6078, 0.1723], ["O", "4e", 0.0669, 0.1898, 0.7213], ["O", "4e", 0.2331, 0.706, 0.1975], ["O", "4e", 0.2546, 0.2051, 0.9685], ["O", "4e", 0.2851, 0.1064, 0.309], ["O", "4e", 0.3282, 0.6508, 0.0401], ["O", "4e", 0.4304, 0.0199, 0.7519]], "relaxed_in": "r²SCAN", "starting_structure": "a calculated one from the Materials Project"}, "ground_state": {"method": "r²SCAN", "program": "dft", "energy_above_hull_meV_per_atom": 0, "magnetic_order": "none"}, "notes_on_the_results": {"notes": ["Every transition is moved up by 1.29 eV, which makes the least direct gap 3.90 eV, as in HSE06. That is also its band gap, to within 0.02 eV.", "The transition across r²SCAN's least direct gap, at the zone-boundary point k = (0.5, 0, 0), is forbidden or nearly so: its Kane energy 2|p|²/m is under 0.01 eV. The first transition at that point whose mean Kane energy is 1 eV or more lies 0.52 eV higher.", "Some polarisation reaches 1 per μm at 3.90 eV, and at 4.05 eV all of them do, a spread of 0.15 eV. The first polarisation lies at 19° from a and the last at 47° from c, 87° apart.", "Up to 11 eV, the mean ε₂, smoothed, has 6 peaks, of which the lowest in energy and the most prominent are 4.1 at 4.1 eV, 3.5 at 4.4 eV, 8.8 at 7.1 eV and 1.2 at 10.2 eV.", "In hindsight, the test on AgO probably shows no error of HSE06's."]}, "run_times": {"this_property": ["HSE06 single point with band energies (36 atoms, 24 k-points, bands at 4 k-points): 74 s on 32 vCPUs (Intel Xeon).", "r²SCAN single point with independent-particle optics, 2 runs (36 atoms, 36 k-points): 18 s (1 k-point for the optics, 57 empty bands) and 3.8 min (110 empty bands) on 16 vCPUs (AMD EPYC).", "Together these used 1.7 vCPU-hours."]}}